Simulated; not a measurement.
{"material": "amorphous Zr₀.₉Al₀.₁O₁.₉₅ on AlGaAs₂", "family": "amorphous insulators on silicon, germanium and other cubic channels", "design": {"channel": "AlGaAs2", "host": "Zr", "guest": "Al", "share": 0.1, "nitrogen": 0}, "what": "one periodic stack of amorphous Zr₀.₉Al₀.₁O₁.₉₅ and AlGaAs₂(001), with two interfaces", "formula": "Al28Ga24Zr39As40O96", "method": "A stack is periodic, with two abrupt interfaces on AlGaAs₂(001), and has no native oxide, interlayer, hydrogen or fixed charge. Both of the channel's faces end in Al and Ga. The insulator has just enough extra anions to take the electrons of the faces' cut bonds. The channel is an unstrained, ordered cell of eight atoms, and not a random alloy. The insulator was melted and quenched between the faces by the learned potential PET-MAD, with every mass set to 25 u, under restraints that keep the channel whole, its back bonds free of anions, the anions apart and the film unpolarised. Then r²SCAN relaxed it for up to about eight steps at one k-point, with the channel's inner planes held, and lined up the two sides by the potentials at their atoms. The insulator's edges are medians over 6 cells of the glass alone, which PET-MAD quenched and r²SCAN relaxed. They are from PBE0 with 1/ε∞ of exact exchange, in one snapshot of PET-MAD's zero-point and 300 K vibrations. The channel's edges are HSE06's at r²SCAN's lattice, with the valence edge raised as spin–orbit coupling raises r²SCAN's. The code is our DFT code, but for the channel's lattice and spin–orbit shift and the glass's ε∞, which are VASP's.", "check_against_measurements": {"summary": "This method failed its check, against internal photoemission from one group on 12 channels and photoemission from seven groups on silicon. Between channels, a change in the insulator's conduction edge over the channel's valence edge was 0.68 eV off (root mean square), where 0.5 was allowed and predicting no change gives 0.70. A change of insulator was 0.69 eV off for electrons, against 0.64, and 0.87 for holes, against 0.92. Without silica, both were about twice as far off as predicting no change. Against internal photoemission, the conduction edges of insulators other than silica lay 0.5 eV too low on silicon, on average, and 0.5 eV too high on germanium. Barriers for holes were 0.7 eV too high on average, and Al₂O₃'s and HfO₂'s on silicon 0.9 to 2.3 eV too high. Nine of the alloy channels weren't compared, SiGe among them. The channel's gap, which the barrier for electrons subtracts, is unchecked, as are the density, the permittivity and the bonds.", "properties": {}}, "caveats": ["The potential feels no long-range field, and it sets where the ions near the interface end up, and so the interface's dipole. Melting eight pairs again in r²SCAN moved their mean barriers by up to 0.7 eV, and the standard errors leave that out.", "A stack has a gap if r²SCAN gives it over 0.3 eV at its one k-point. The others are averaged in, and the mean is unsound if they are the majority.", "By our own rule, a cell is partly crystallised if its cations' strongest Bragg peak is over half a perfect crystal's. Glassy ones have 0.15 to 0.4 of it, and some lie between.", "The hybrid's gaps of these glasses can miss those of real films by about 2 eV either way. Silica's is 9.9 eV against a measured 8.9 (Afanas'ev and Stesmans, 2000)."], "this_stack": {"electron_barrier_ev": 0.83, "hole_barrier_ev": 3.08, "r2scan_gap_at_one_k_point_ev": 1.929}, "mean_of_all_stacks": {"electron_barrier_ev": 0.97, "hole_barrier_ev": 2.939, "percent_with_a_gap": 100.0}, "partly_crystallised": false, "strongest_bragg_peak_of_the_cations": 0.222, "mean_atom_of_the_channel_faces": {"bonds_to_insulator_anions": 1.938, "bonds_to_insulator_cations": 0.125, "bonds_along_the_face": 0.0, "share_with_under_four_bonds": 0.125}, "largest_force_left_ev_angstrom": 0.049, "quench_ps": 13.8, "structure_from_learned_potential": {"lattice_angstrom": [[11.347, 0.0, 0.0], [0.0, 11.347, 0.0], [0.0, 0.0, 31.123]], "sites_fractional": [["Al", 0.99, 0.9843, 0.4528], ["Ga", 0.2847, 0.2811, 0.4523], ["Al", 0.9758, 0.4808, 0.4643], ["Ga", 0.2796, 0.7495, 0.4562], ["Al", 0.4741, 0.9757, 0.4613], ["Ga", 0.7816, 0.2547, 0.4552], ["Al", 0.4818, 0.4925, 0.4569], ["Ga", 0.7717, 0.7963, 0.4499], ["As", 0.1241, 0.3846, 0.4138], ["As", 0.3828, 0.1239, 0.4105], ["As", 0.1328, 0.8674, 0.4133], ["As", 0.3833, 0.623, 0.4069], ["As", 0.629, 0.3731, 0.4149], ["As", 0.8886, 0.1267, 0.4064], ["As", 0.6194, 0.89, 0.4085], ["As", 0.8791, 0.6296, 0.4151], ["Al", 0.0101, 0.2589, 0.3643], ["Ga", 0.252, 0.0041, 0.366], ["Al", 0.0029, 0.7474, 0.3663], ["Ga", 0.2467, 0.5012, 0.3647], ["Al", 0.5055, 0.25, 0.3659], ["Ga", 0.7506, 0.0064, 0.3636], ["Al", 0.5062, 0.7551, 0.3637], ["Ga", 0.7506, 0.5033, 0.3677], ["As", 0.1246, 0.125, 0.319], ["As", 0.3754, 0.375, 0.319], ["As", 0.1246, 0.625, 0.319], ["As", 0.3754, 0.875, 0.319], ["As", 0.6246, 0.125, 0.319], ["As", 0.8754, 0.375, 0.319], ["As", 0.6246, 0.625, 0.319], ["As", 0.8754, 0.875, 0.319], ["Al", 0.0, 0.0, 0.2734], ["Ga", 0.25, 0.25, 0.2734], ["Al", 0.0, 0.5, 0.2734], ["Ga", 0.25, 0.75, 0.2734], ["Al", 0.5, 0.0, 0.2734], ["Ga", 0.75, 0.25, 0.2734], ["Al", 0.5, 0.5, 0.2734], ["Ga", 0.75, 0.75, 0.2734], ["As", 0.1246, 0.375, 0.2279], ["As", 0.3754, 0.125, 0.2279], ["As", 0.1246, 0.875, 0.2279], ["As", 0.3754, 0.625, 0.2279], ["As", 0.6246, 0.375, 0.2279], ["As", 0.8754, 0.125, 0.2279], ["As", 0.6246, 0.875, 0.2279], ["As", 0.8754, 0.625, 0.2279], ["Al", 0.0, 0.25, 0.1823], ["Ga", 0.25, 0.0, 0.1823], ["Al", 0.0, 0.75, 0.1823], ["Ga", 0.25, 0.5, 0.1823], ["Al", 0.5, 0.25, 0.1823], ["Ga", 0.75, 0.0, 0.1823], ["Al", 0.5, 0.75, 0.1823], ["Ga", 0.75, 0.5, 0.1823], ["As", 0.1246, 0.125, 0.1367], ["As", 0.3754, 0.375, 0.1367], ["As", 0.1246, 0.625, 0.1367], ["As", 0.3754, 0.875, 0.1367], ["As", 0.6246, 0.125, 0.1367], ["As", 0.8754, 0.375, 0.1367], ["As", 0.6246, 0.625, 0.1367], ["As", 0.8754, 0.875, 0.1367], ["Al", 0.9999, 0.9989, 0.0913], ["Ga", 0.25, 0.2483, 0.0915], ["Al", 0.9961, 0.5042, 0.0898], ["Ga", 0.2505, 0.7536, 0.091], ["Al", 0.5029, 0.9973, 0.0879], ["Ga", 0.7503, 0.25, 0.0903], ["Al", 0.5029, 0.5011, 0.0917], ["Ga", 0.7531, 0.7479, 0.0877], ["As", 0.1196, 0.3727, 0.0444], ["As", 0.3733, 0.125, 0.0427], ["As", 0.1078, 0.8557, 0.0475], ["As", 0.3911, 0.6372, 0.0453], ["As", 0.6186, 0.3709, 0.0454], ["As", 0.8815, 0.132, 0.0459], ["As", 0.6309, 0.8751, 0.038], ["As", 0.881, 0.6254, 0.0402], ["Al", 0.025, 0.2287, 0.9957], ["Ga", 0.2021, 0.0182, 0.0167], ["Al", 0.9669, 0.7547, 0.9794], ["Ga", 0.2865, 0.474, 0.0162], ["Al", 0.4713, 0.2763, 0.9966], ["Ga", 0.7855, 0.9862, 0.9976], ["Al", 0.5425, 0.7198, 0.9911], ["Ga", 0.7394, 0.4998, 0.0006], ["O", 0.3726, 0.4407, 0.61], ["O", 0.2539, 0.6779, 0.5121], ["Zr", 0.0503, 0.8714, 0.8337], ["O", 0.9162, 0.3718, 0.5932], ["Zr", 0.7327, 0.5648, 0.7032], ["Zr", 0.5119, 0.7847, 0.7147], ["O", 0.2249, 0.5716, 0.7938], ["O", 0.1472, 0.954, 0.7289], ["O", 0.5134, 0.5671, 0.5047], ["O", 0.6972, 0.2775, 0.5962], ["Zr", 0.3314, 0.8039, 0.5493], ["Zr", 0.0574, 0.2497, 0.6017], ["Zr", 0.0929, 0.953, 0.5969], ["O", 0.1579, 0.7712, 0.5832], ["O", 0.9638, 0.2447, 0.9448], ["Zr", 0.0916, 0.6256, 0.9102], ["O", 0.9232, 0.9029, 0.9785], ["Zr", 0.4604, 0.6341, 0.8967], ["Zr", 0.8736, 0.7671, 0.6166], ["Zr", 0.1312, 0.5828, 0.5588], ["O", 0.5178, 0.5928, 0.7501], ["Zr", 0.9075, 0.62, 0.8075], ["O", 0.8978, 0.6831, 0.9334], ["Zr", 0.2182, 0.0585, 0.6804], ["Zr", 0.0331, 0.8205, 0.7191], ["Zr", 0.5353, 0.0992, 0.7103], ["O", 0.4831, 0.2724, 0.8602], ["Zr", 0.9714, 0.4956, 0.6395], ["O", 0.754, 0.6072, 0.767], ["O", 0.8731, 0.3745, 0.4836], ["O", 0.9556, 0.1223, 0.5749], ["O", 0.9718, 0.6195, 0.5908], ["O", 0.3636, 0.7901, 0.7531], ["Zr", 0.3997, 0.2242, 0.8087], ["O", 0.048, 0.5404, 0.5081], ["O", 0.8636, 0.9197, 0.4763], ["O", 0.6311, 0.6766, 0.8725], ["O", 0.7825, 0.9113, 0.6434], ["Zr", 0.7837, 0.3756, 0.5452], ["O", 0.2192, 0.2458, 0.8084], ["O", 0.287, 0.2123, 0.6474], ["O", 0.7897, 0.7687, 0.8196], ["O", 0.6051, 0.342, 0.5268], ["Zr", 0.0403, 0.1633, 0.812], ["O", 0.1924, 0.4535, 0.7202], ["O", 0.3599, 0.0527, 0.722], ["Zr", 0.6995, 0.2936, 0.6583], ["Zr", 0.5166, 0.3891, 0.7334], ["Al", 0.1754, 0.0845, 0.5213], ["O", 0.751, 0.283, 0.8741], ["O", 0.2695, 0.6247, 0.8857], ["O", 0.9667, 0.4772, 0.77], ["O", 0.3817, 0.6957, 0.6783], ["O", 0.0286, 0.69, 0.8536], ["Zr", 0.6063, 0.9218, 0.6115], ["Zr", 0.4788, 0.5701, 0.64], ["O", 0.4747, 0.0583, 0.5969], ["Zr", 0.9298, 0.3522, 0.892], ["O", 0.3999, 0.0466, 0.8089], ["Zr", 0.6334, 0.6674, 0.5427], ["O", 0.8517, 0.2172, 0.7936], ["O", 0.9358, 0.1502, 0.87], ["O", 0.3439, 0.6723, 0.5992], ["O", 0.6872, 0.034, 0.7377], ["Al", 0.3489, 0.1561, 0.5966], ["O", 0.1944, 0.1333, 0.5774], ["O", 0.5449, 0.4863, 0.9083], ["O", 0.6603, 0.1055, 0.6584], ["O", 0.0335, 0.0499, 0.5012], ["O", 0.5261, 0.2187, 0.7619], ["O", 0.0685, 0.3426, 0.6577], ["O", 0.5574, 0.538, 0.5844], ["O", 0.5062, 0.8174, 0.5691], ["O", 0.6081, 0.8255, 0.7697], ["O", 0.7003, 0.3918, 0.7408], ["O", 0.1509, 0.403, 0.5816], ["O", 0.1084, 0.7081, 0.9641], ["O", 0.3895, 0.4749, 0.6902], ["O", 0.8455, 0.5225, 0.8607], ["O", 0.037, 0.8309, 0.6504], ["Zr", 0.597, 0.3195, 0.9044], ["O", 0.385, 0.86, 0.4829], ["O", 0.1512, 0.564, 0.6396], ["Zr", 0.5854, 0.1604, 0.5477], ["O", 0.4391, 0.6736, 0.8313], ["O", 0.5546, 0.2284, 0.9543], ["O", 0.7091, 0.0385, 0.8321], ["O", 0.5296, 0.2639, 0.6837], ["O", 0.4241, 0.2507, 0.5622], ["O", 0.2255, 0.8155, 0.8229], ["O", 0.0357, 0.3403, 0.8387], ["Al", 0.2814, 0.6739, 0.8312], ["O", 0.0646, 0.0827, 0.6471], ["Zr", 0.7699, 0.9304, 0.7893], ["O", 0.8761, 0.6465, 0.6696], ["O", 0.1024, 0.0982, 0.9796], ["Zr", 0.9564, 0.0496, 0.9309], ["O", 0.7893, 0.0535, 0.9431], ["O", 0.0488, 0.2573, 0.7535], ["O", 0.7114, 0.7581, 0.5934], ["Zr", 0.2908, 0.9446, 0.7798], ["O", 0.2506, 0.9305, 0.6391], ["O", 0.3813, 0.3941, 0.4818], ["Zr", 0.8778, 0.3271, 0.7447], ["O", 0.8762, 0.9065, 0.7265], ["O", 0.6996, 0.018, 0.5677], ["O", 0.6592, 0.6295, 0.9731], ["O", 0.9358, 0.9892, 0.8051], ["O", 0.6137, 0.4615, 0.6684], ["O", 0.6923, 0.7611, 0.4975], ["O", 0.5303, 0.068, 0.5], ["Zr", 0.6171, 0.6811, 0.805], ["Zr", 0.8062, 0.0342, 0.6888], ["Zr", 0.4565, 0.4233, 0.5469], ["Zr", 0.2443, 0.4034, 0.654], ["O", 0.0429, 0.4646, 0.9189], ["O", 0.8426, 0.21, 0.6932], ["O", 0.026, 0.9267, 0.8924], ["O", 0.3745, 0.3892, 0.7733], ["O", 0.2213, 0.9465, 0.5424], ["O", 0.233, 0.1988, 0.4963], ["O", 0.5291, 0.923, 0.6756], ["O", 0.7663, 0.1807, 0.5113], ["O", 0.1516, 0.0209, 0.8137], ["O", 0.7751, 0.4405, 0.9429], ["Zr", 0.7577, 0.5989, 0.9121], ["O", 0.3693, 0.381, 0.9818], ["O", 0.9385, 0.889, 0.5718], ["O", 0.8419, 0.4282, 0.6795], ["O", 0.6167, 0.6839, 0.6756], ["O", 0.762, 0.5407, 0.5428], ["O", 0.1706, 0.7012, 0.7089], ["Al", 0.7928, 0.1608, 0.8429], ["Zr", 0.8574, 0.0264, 0.5344], ["Zr", 0.1518, 0.3973, 0.7808], ["O", 0.4609, 0.7424, 0.9449], ["Zr", 0.2222, 0.7341, 0.6449], ["Zr", 0.3084, 0.5974, 0.7351], ["O", 0.0033, 0.7517, 0.7765]]}, "structure_after_r2scan": {"lattice_angstrom": [[11.347, 0.0, 0.0], [0.0, 11.347, 0.0], [0.0, 0.0, 31.123]], "sites_fractional": [["Al", 0.9849, 0.987, 0.4524], ["Ga", 0.2834, 0.2705, 0.453], ["Al", 0.9692, 0.4779, 0.4641], ["Ga", 0.2733, 0.7487, 0.4577], ["Al", 0.4621, 0.978, 0.4619], ["Ga", 0.7755, 0.2511, 0.456], ["Al", 0.4745, 0.488, 0.4568], ["Ga", 0.7685, 0.7918, 0.4507], ["As", 0.1209, 0.3782, 0.4158], ["As", 0.3823, 0.1229, 0.4082], ["As", 0.1294, 0.8675, 0.4141], ["As", 0.3774, 0.6225, 0.4079], ["As", 0.6256, 0.3716, 0.4155], ["As", 0.8814, 0.1258, 0.4063], ["As", 0.6142, 0.8868, 0.4107], ["As", 0.8763, 0.6281, 0.415], ["Al", 0.0072, 0.256, 0.3646], ["Ga", 0.2499, 0.0017, 0.3654], ["Al", 0.0013, 0.7464, 0.3663], ["Ga", 0.2434, 0.4979, 0.3654], ["Al", 0.5057, 0.2498, 0.365], ["Ga", 0.7454, 0.0017, 0.364], ["Al", 0.5038, 0.7527, 0.3643], ["Ga", 0.7489, 0.5017, 0.3675], ["As", 0.1246, 0.125, 0.319], ["As", 0.3754, 0.375, 0.319], ["As", 0.1246, 0.625, 0.319], ["As", 0.3754, 0.875, 0.319], ["As", 0.6246, 0.125, 0.319], ["As", 0.8754, 0.375, 0.319], ["As", 0.6246, 0.625, 0.319], ["As", 0.8754, 0.875, 0.319], ["Al", 0.0, 0.0, 0.2734], ["Ga", 0.25, 0.25, 0.2734], ["Al", 0.0, 0.5, 0.2734], ["Ga", 0.25, 0.75, 0.2734], ["Al", 0.5, 0.0, 0.2734], ["Ga", 0.75, 0.25, 0.2734], ["Al", 0.5, 0.5, 0.2734], ["Ga", 0.75, 0.75, 0.2734], ["As", 0.1246, 0.375, 0.2279], ["As", 0.3754, 0.125, 0.2279], ["As", 0.1246, 0.875, 0.2279], ["As", 0.3754, 0.625, 0.2279], ["As", 0.6246, 0.375, 0.2279], ["As", 0.8754, 0.125, 0.2279], ["As", 0.6246, 0.875, 0.2279], ["As", 0.8754, 0.625, 0.2279], ["Al", 0.0, 0.25, 0.1823], ["Ga", 0.25, 0.0, 0.1823], ["Al", 0.0, 0.75, 0.1823], ["Ga", 0.25, 0.5, 0.1823], ["Al", 0.5, 0.25, 0.1823], ["Ga", 0.75, 0.0, 0.1823], ["Al", 0.5, 0.75, 0.1823], ["Ga", 0.75, 0.5, 0.1823], ["As", 0.1246, 0.125, 0.1367], ["As", 0.3754, 0.375, 0.1367], ["As", 0.1246, 0.625, 0.1367], ["As", 0.3754, 0.875, 0.1367], ["As", 0.6246, 0.125, 0.1367], ["As", 0.8754, 0.375, 0.1367], ["As", 0.6246, 0.625, 0.1367], ["As", 0.8754, 0.875, 0.1367], ["Al", 0.9999, 0.9988, 0.0912], ["Ga", 0.2493, 0.2478, 0.0916], ["Al", 0.996, 0.5034, 0.0898], ["Ga", 0.2495, 0.7538, 0.0915], ["Al", 0.5014, 0.9972, 0.0884], ["Ga", 0.7496, 0.2502, 0.091], ["Al", 0.5023, 0.5006, 0.0915], ["Ga", 0.7515, 0.7476, 0.0882], ["As", 0.1167, 0.3698, 0.0445], ["As", 0.3699, 0.1223, 0.043], ["As", 0.1058, 0.8524, 0.047], ["As", 0.3878, 0.6363, 0.0454], ["As", 0.6161, 0.3671, 0.0455], ["As", 0.878, 0.1298, 0.0461], ["As", 0.6268, 0.8726, 0.0386], ["As", 0.8769, 0.623, 0.0405], ["Al", 0.0214, 0.225, 0.9963], ["Ga", 0.1998, 0.0146, 0.0159], ["Al", 0.9604, 0.7518, 0.9807], ["Ga", 0.2824, 0.4738, 0.0165], ["Al", 0.4667, 0.2734, 0.9978], ["Ga", 0.7792, 0.9841, 0.9988], ["Al", 0.5373, 0.7168, 0.9919], ["Ga", 0.7351, 0.4966, 0.0009], ["O", 0.3583, 0.44, 0.6094], ["O", 0.2484, 0.6753, 0.5139], ["Zr", 0.0388, 0.8658, 0.8356], ["O", 0.9046, 0.358, 0.5948], ["Zr", 0.7228, 0.5576, 0.7039], ["Zr", 0.4993, 0.7793, 0.7158], ["O", 0.2136, 0.5651, 0.7953], ["O", 0.1358, 0.9482, 0.7295], ["O", 0.5068, 0.5631, 0.5047], ["O", 0.6868, 0.2707, 0.5966], ["Zr", 0.3197, 0.8022, 0.5513], ["Zr", 0.0471, 0.2396, 0.6037], ["Zr", 0.0749, 0.9454, 0.5985], ["O", 0.146, 0.7594, 0.5848], ["O", 0.9569, 0.2402, 0.9456], ["Zr", 0.0804, 0.6209, 0.9113], ["O", 0.9156, 0.8995, 0.9795], ["Zr", 0.4483, 0.6283, 0.8984], ["Zr", 0.8604, 0.7579, 0.6174], ["Zr", 0.1195, 0.578, 0.5596], ["O", 0.5025, 0.5857, 0.7516], ["Zr", 0.8945, 0.614, 0.8085], ["O", 0.8897, 0.6812, 0.9343], ["Zr", 0.2088, 0.051, 0.6813], ["Zr", 0.0219, 0.813, 0.7202], ["Zr", 0.5246, 0.0924, 0.7107], ["O", 0.4724, 0.2677, 0.8608], ["Zr", 0.9621, 0.4863, 0.6399], ["O", 0.7413, 0.5998, 0.7673], ["O", 0.8651, 0.3731, 0.4841], ["O", 0.9542, 0.1014, 0.5769], ["O", 0.9597, 0.6097, 0.5919], ["O", 0.3517, 0.7848, 0.7543], ["Zr", 0.3882, 0.2199, 0.8096], ["O", 0.0393, 0.5386, 0.5082], ["O", 0.861, 0.9174, 0.4764], ["O", 0.6193, 0.667, 0.8731], ["O", 0.7729, 0.9049, 0.6437], ["Zr", 0.7753, 0.3713, 0.5454], ["O", 0.207, 0.2412, 0.8084], ["O", 0.2772, 0.2072, 0.6477], ["O", 0.7762, 0.7607, 0.8203], ["O", 0.5991, 0.3378, 0.5267], ["Zr", 0.0287, 0.1576, 0.8133], ["O", 0.1823, 0.4475, 0.7214], ["O", 0.3501, 0.0453, 0.7225], ["Zr", 0.6899, 0.2864, 0.6584], ["Zr", 0.5066, 0.381, 0.7335], ["Al", 0.1675, 0.0788, 0.5222], ["O", 0.7401, 0.2777, 0.8745], ["O", 0.2577, 0.6204, 0.8869], ["O", 0.9541, 0.4697, 0.7711], ["O", 0.3704, 0.6857, 0.6807], ["O", 0.0168, 0.684, 0.8542], ["Zr", 0.5961, 0.9168, 0.6114], ["Zr", 0.4687, 0.5639, 0.6408], ["O", 0.463, 0.053, 0.5965], ["Zr", 0.9179, 0.3463, 0.8936], ["O", 0.3863, 0.0423, 0.8091], ["Zr", 0.6226, 0.6649, 0.5432], ["O", 0.84, 0.2097, 0.7947], ["O", 0.9241, 0.1436, 0.8709], ["O", 0.3402, 0.6769, 0.6022], ["O", 0.6749, 0.0256, 0.7382], ["Al", 0.34, 0.1548, 0.5967], ["O", 0.1879, 0.1404, 0.5759], ["O", 0.5305, 0.4803, 0.9106], ["O", 0.6503, 0.0979, 0.6587], ["O", 0.0252, 0.0556, 0.5006], ["O", 0.5134, 0.2119, 0.7619], ["O", 0.0593, 0.336, 0.6591], ["O", 0.5458, 0.5344, 0.585], ["O", 0.4978, 0.8154, 0.5675], ["O", 0.5953, 0.818, 0.7709], ["O", 0.6895, 0.3851, 0.7413], ["O", 0.1333, 0.3996, 0.5832], ["O", 0.1003, 0.7014, 0.9651], ["O", 0.38, 0.465, 0.6906], ["O", 0.8344, 0.5183, 0.8614], ["O", 0.0216, 0.8267, 0.6511], ["Zr", 0.5865, 0.3153, 0.9054], ["O", 0.3727, 0.8633, 0.4847], ["O", 0.1428, 0.5581, 0.6411], ["Zr", 0.5781, 0.1561, 0.5482], ["O", 0.4267, 0.6677, 0.8324], ["O", 0.5473, 0.2233, 0.9549], ["O", 0.698, 0.0311, 0.8328], ["O", 0.5199, 0.2564, 0.6837], ["O", 0.4195, 0.2492, 0.5637], ["O", 0.214, 0.8098, 0.8243], ["O", 0.0245, 0.3333, 0.8397], ["Al", 0.2693, 0.6681, 0.8326], ["O", 0.0569, 0.0804, 0.6481], ["Zr", 0.7573, 0.9231, 0.7899], ["O", 0.8661, 0.6388, 0.6706], ["O", 0.0983, 0.0951, 0.9797], ["Zr", 0.949, 0.0445, 0.9324], ["O", 0.7818, 0.0488, 0.9436], ["O", 0.0361, 0.2509, 0.7547], ["O", 0.6965, 0.7505, 0.596], ["Zr", 0.2777, 0.9381, 0.7809], ["O", 0.2372, 0.9222, 0.6403], ["O", 0.3747, 0.3888, 0.4825], ["Zr", 0.8661, 0.3188, 0.7455], ["O", 0.8645, 0.9005, 0.7279], ["O", 0.691, 0.0116, 0.5677], ["O", 0.6544, 0.6267, 0.9739], ["O", 0.9235, 0.9809, 0.8066], ["O", 0.6045, 0.4544, 0.6685], ["O", 0.6975, 0.7533, 0.4999], ["O", 0.5266, 0.0684, 0.4994], ["Zr", 0.6033, 0.6731, 0.8061], ["Zr", 0.7951, 0.0262, 0.6894], ["Zr", 0.4494, 0.4195, 0.5471], ["Zr", 0.2339, 0.3979, 0.6547], ["O", 0.0311, 0.46, 0.9192], ["O", 0.8312, 0.2022, 0.6941], ["O", 0.0186, 0.9199, 0.8942], ["O", 0.3659, 0.3844, 0.7739], ["O", 0.2007, 0.9406, 0.5464], ["O", 0.2562, 0.1614, 0.4926], ["O", 0.5184, 0.9154, 0.6757], ["O", 0.763, 0.176, 0.5126], ["O", 0.1397, 0.0154, 0.815], ["O", 0.7674, 0.4369, 0.9425], ["Zr", 0.7495, 0.5972, 0.913], ["O", 0.366, 0.3791, 0.9832], ["O", 0.9258, 0.8758, 0.5715], ["O", 0.8313, 0.4203, 0.6797], ["O", 0.6049, 0.6764, 0.6777], ["O", 0.7516, 0.5357, 0.5463], ["O", 0.1594, 0.6965, 0.7104], ["Al", 0.7812, 0.1536, 0.8442], ["Zr", 0.8489, 0.0181, 0.5341], ["Zr", 0.1371, 0.392, 0.7819], ["O", 0.4551, 0.7379, 0.9457], ["Zr", 0.2121, 0.7283, 0.6465], ["Zr", 0.3002, 0.5876, 0.7369], ["O", 0.9902, 0.7454, 0.7773]]}, "definitions": "The barrier for holes is the channel's valence edge less the insulator's, and that for electrons is the insulator's conduction edge less the channel's. By our own rule, the glass's valence edge passes over one filled level for every 20 anions, which in oxides usually puts it 0.2 to 0.7 eV under the highest, and with nitrogen can put it further. Its conduction edge passes over up to as many empty levels that are spread over fewer than ten atoms.", "run_times": ["r²SCAN and HSE06 on the channel's crystal in our DFT code (8 atoms): 41 s on 16 vCPUs (AMD EPYC).", "melt, quench and vibrations of the glass with PET-MAD, 6 runs (103 atoms): 2,084 to 2,220 s each on 4 vCPUs (AMD EPYC).", "r²SCAN relaxation of the glass in our DFT code, 6 runs (103 atoms): 127 to 911 s each on 16 vCPUs (AMD EPYC, Intel Xeon).", "levels of the glass in our DFT code, once with HSE06 and twice with dielectric-dependent PBE0, 6 runs (103 atoms): 203 to 425 s each on 16 vCPUs (AMD EPYC, Intel Xeon).", "melt and quench of the insulator on the channel with PET-MAD, 10 runs (227 atoms): 588 to 1,374 s each on 16 vCPUs (AMD EPYC, Intel Xeon).", "r²SCAN relaxation of the stack in our DFT code, 10 runs (227 atoms): 173 to 424 s each on 16 vCPUs (AMD EPYC, Intel Xeon)."]}